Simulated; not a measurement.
{"formula": "ScCo4Ag", "space_group": "F-43m", "property": "magnetic ground state among collinear orders", "method": {"name": "r²SCAN", "program": "dft", "known_error": "On metals of V to Ni other than oxides and halides in our tests, it told rightly whether a magnet has a net moment or is an antiferromagnet in 82 of 96, made strong magnets' net moments 14% too large on average, and gave moments to 13 of 22 that have no magnetic order. Its competing phases and elements may have used any of our builds. Put on one zero, their energies agreed within 0.13 meV per atom in nine of ten, but about one magnetic run in fifty ended in another state."}, "notes": ["The moments are spins alone, and a site's is that within a sphere whose radius is about 0.4 of its atom's shortest bond.", "Moments that are too large can reverse the polarisation's sign, as they do in iron.", "r²SCAN puts the magnetic metals Cr, Fe and Co too low in energy beside many of their compounds, so one that has been made can seem unstable, most of all where that element is among its competing phases.", "In our tests r²SCAN made most magnetic metals' net moments too large, a few by over half. A weak moment can be several times too large, and even a large one may not be real."], "caution": "Some of these results are doubtful; see the notes after them.", "structure": {"cell": {"a": 6.847}, "sites": [["Sc", "4a", 0, 0, 0], ["Co", "16e", 0.6257, 0.6257, 0.6257], ["Ag", "4c", 0.25, 0.25, 0.25]], "relaxed_in": "r²SCAN", "starting_structure": "a calculated one from the Alexandria database"}, "values": {"magnetic_order": "ferromagnetic", "kind_of_order_is_decided_in_this_method": true, "net_moment_μB_per_formula_unit": 6.1, "magnetisation_T": 0.89, "site_moments_μB": {"Sc": -0.42, "Co": 1.84, "Ag": -0.05}, "spin_polarisation_at_fermi_level_percent": -66, "list_of_orders": [{"order": "parallel spins", "energy_meV_per_magnetic_atom": 0}, {"order": "spins opposed in none of the Co–Co pairs at 2.41 Å and half at 2.43 Å", "energy_meV_per_magnetic_atom": 113}, {"order": "spins opposed in none of the Co–Co pairs at 2.41 Å and 2/3 at 2.43 Å", "energy_meV_per_magnetic_atom": 135}, {"order": "spins opposed in half of the Co–Co pairs at 2.41 Å and none at 2.43 Å", "energy_meV_per_magnetic_atom": 168}]}, "ground_state": {"method": "r²SCAN", "program": "dft", "energy_above_hull_meV_per_atom": 72}, "notes_on_the_results": {"notes": ["By their coarse meshes of k-points, the list's energies can be several meV off.", "The polarisation is averaged over about 0.1 eV, and is negative since it favours the minority spin.", "The opposed moments on Sc are too small to count in the order's name, and over 0.5 μB they would make it ferrimagnetic.", "This is the lowest state found from nine collinear starts. The list's distances and energies, per Co, are from rougher runs with fewer k-points, on the structure relaxed from parallel spins. With the two compared states relaxed and with the full k-points, the best other state lies 98 meV per Co higher. The list leaves out further states, from +203 up."]}}